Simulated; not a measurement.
{"formula": "Sc2Ni2Ga", "space_group": "Cmmm", "property": "orbital make-up of the electronic states", "method": {"name": "r²SCAN, with Löwdin's projections of the states", "program": "our DFT code", "known_error": "In our tests on 61 crystals, our DFT code and VASP agreed within 0.05 eV on a centre and 1 point on a share nine times in ten, but another choice of orbitals often changes a share by 10 to 60% of itself, and typically moves a centre by 0.1 eV, or by 0.3 for an early metal's d and 0.7 for a metal's p."}, "notes": ["Our DFT code projects the states on free atoms' orbitals, made orthogonal by Löwdin's method, and our own script averages over energy, so counts and shares are approximate.", "A shell's centre is the mean energy of the middle 80% of its filled states, over all its element's atoms, and its marks are the means around their 10% and 90% points. Its count includes its share of the bonds, so a formally empty shell has one too.", "Energies are from the Fermi level, and states are counted down to −12 eV, or −17 for Sc 3d, Ga 4s and Ga 4p. A shell may have gaps between its marks, so its centre is a mean and needn't be a level. Weight in a distant band can pull a mark far out, and the centre too.", "Densities of states are of both spins, and are converged to about 5%, except beside narrow peaks and in dips. Those at the Fermi level are averaged over about 0.1 eV, so beside a steep edge they take in its tail.", "The rest of the states lies in shells that aren't named, such as most elements' outer s, or in no orbital, as between the atoms. Most metals' empty p shells aren't projected on, so their neighbours' counts and shares take in part of that weight.", "The d shell of Sc is wide enough to take in part of the neighbours' states, so its weight in the filled states and at the Fermi level can be too high."], "caution": "The crystal's structure or ground state is in some doubt; see the notes after the results.", "structure": {"cell": {"a": 3.678, "b": 13.072, "c": 3.334}, "sites": [["Sc", "4i", 0, 0.1305, 0], ["Ni", "4j", 0, 0.3073, 0.5], ["Ga", "2c", 0.5, 0, 0.5]], "relaxed_in": "r²SCAN", "starting_structure": "a calculated one from the Alexandria database"}, "values": {"filled_shells": {"Sc 3d": {"electrons_per_atom": 1.9, "centre_eV": -2.16, "lower_mark_eV": -4.6, "upper_mark_eV": -0.4}, "Ni 3d": {"electrons_per_atom": 8.9, "centre_eV": -2.1, "lower_mark_eV": -3.2, "upper_mark_eV": -1.0}, "Ga 4s": {"electrons_per_atom": 1.3, "centre_eV": -6.5, "lower_mark_eV": -8.2, "upper_mark_eV": -3.1}, "Ga 4p": {"electrons_per_atom": 2.6, "centre_eV": -2.42, "lower_mark_eV": -5.4, "upper_mark_eV": -0.5}}, "states_at_the_fermi_level_per_eV_per_atom": 0.56, "mean_states_per_eV_per_atom_in_ranges_from_the_fermi_level": {"−1.5 to 0 eV": 1.03, "−0.3 to 0 eV": 0.55, "0 to 0.3 eV": 0.56, "0 to 1.5 eV": 0.65}, "shares_at_the_fermi_level_percent": {"Sc 3d": 39, "Ni 3d": 29, "Ga 4p": 16, "Ga 4s": 1, "the rest": 15}, "states_at_the_fermi_level_per_eV_per_atom_of_its_element": {"Sc 3d": 0.54, "Ni 3d": 0.41, "Ga 4s": 0.033, "Ga 4p": 0.43}}, "ground_state": {"method": "r²SCAN", "program": "our DFT code", "energy_above_hull_meV_per_atom": 51, "magnetic_order": "none"}, "notes_on_the_results": {"notes": ["Within 1.5 eV of the Fermi level the density of states, per eV and atom and averaged over about 0.1 eV, is highest (2.16) at the lower end of that range. Within 1.5 eV of the Fermi level it is lowest (0.55) at −0.20 eV.", "The remaining notes are on the crystal's structure and ground state.", "The crystal lies 51 meV per atom above another structure of this formula, one built by analogy with a form of Y₂Ni₂Ga, in space group Immm."]}, "run_times": {"this_property": ["Our DFT code, r²SCAN single point with density of states (5 atoms, 1,100 k-points, 7,220-point k-mesh for the density of states): 23 s on 16 vCPUs (Intel Xeon)."]}}